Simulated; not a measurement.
{"formula": "MgCN2", "space_group": "P6_3/mmc", "property": "point defect", "of": {"defect": "O on N's site"}, "method": {"name": "r²SCAN supercell at one k-point, searched from several starting structures in PBEsol, relaxed in VASP, given its energies by single points in our DFT code, corrected for its size, and set against HSE06's band edges", "program": "VASP 6.6.1 for the supercells' structures, with our DFT code for their energies, our DFT code for the band edges and the permittivity, and pydefect 0.10.1 for the correction", "known_error": "Twenty donors' levels were 0.15 eV from measured ones on average, but the seven deeper than 0.1 eV were 0.4 off and the worst 1.4; formation energies were 0.5 eV off for Schottky and Frenkel pairs, nearly all in halides, and a like calculation of neutral oxygen vacancies was 0.8 eV off. All those tests but the oxygen vacancies' had VASP's energies for the supercells, and not our DFT code's. The cells weren't relaxed again in our DFT code, which would usually change the energies only slightly. A capture's relaxation and emission peak are more sensitive to that."}, "notes": ["Charges from +1 to −1 were calculated, in a supercell of 72 atoms whose images lie 9.8 Å apart. There, at one mean-value k-point, away from Γ, VASP relaxed ten defect structures with PBEsol, and then, with r²SCAN, the best at each charge that the defect held. A relaxation stops, often at its first step in the second functional, once it is predicted to gain under 4 meV more in the first or 8 meV in the second, and that gain is counted. One that runs out of steps may have up to 50 meV left. The size correction (after Kumagai and Oba) uses a static permittivity of 6.0 to 12.1 by axis.", "N₂ and O₂ are taken as no richer than at 1000 K and 1 bar, and all else is at 0 K.", "The remaining notes are on the crystal's structure and ground state.", "The gap in r²SCAN is typically 20 to 30% too narrow, by our tests."], "caution": "Some of these results are doubtful; see the notes after them.", "values": {"host_band_gap_eV": 4.97, "stable_charges": [1, 0, -1], "transition_levels": [{"charges": "+1/0", "above_valence_band_eV": 3.1, "below_conduction_band_eV": 1.87}, {"charges": "0/-1", "above_valence_band_eV": 3.38, "below_conduction_band_eV": 1.59}], "formation_energy_with_fermi_level_at_valence_band_top_eV": {"+1": 0.62, "0": 3.73, "-1": 7.11}, "formation_energy_with_fermi_level_in_mid_gap_eV": 3.11, "growth_for_these_energies": {"favours_the_defect": "most", "chemical_potentials_from_elements_at_0_K_eV": {"O": -4.99, "N": -1.03}, "in_equilibrium_with": ["elemental C", "N₂ gas at 1000 K and 1 bar", "solid MgO from the Materials Project"]}, "unpaired_electrons": {"+1": 0, "0": 1, "-1": 0}, "capture_of_a_carrier": {"charge_before": 0, "captures": "hole", "zero_phonon_line_eV": 3.1, "relaxation_energy_eV": 2.4, "mean_phonon_energy_meV": 87, "huang_rhys_factor": 27.6, "classical_barrier_to_nonradiative_capture_eV": 0.05, "emission_peak_if_radiative_eV": null, "emission_width_at_300_K_eV": null}}, "structure": {"cell": {"a": 3.263, "c": 9.421}, "sites": [["Mg", "2a", 0, 0, 0], ["C", "2c", "1/3", "2/3", 0.25], ["N", "4f", "1/3", "2/3", 0.1202]], "relaxed_in": "r²SCAN", "starting_structure": "a calculated one from the Alexandria database"}, "ground_state": {"method": "r²SCAN", "program": "our DFT code", "energy_above_hull_meV_per_atom": 0, "magnetic_order": "none"}, "notes_on_the_results": {"notes": ["Aligned by the mean electrostatic potential, HSE06's valence-band top lies 0.53 eV below r²SCAN's, and its conduction-band bottom 0.26 eV above r²SCAN's, whose gap is 4.18 eV with the supercell's settings. Unless it is said below, a deep level stays put while those edges move, so its depth changes by that edge's shift.", "The formation energies and levels are from single points in our DFT code with r²SCAN, at the same k-point, on the structures that VASP relaxed: the perfect cell's and the defect's at charges of +1, 0 and −1. The elements' energies are our DFT code's too, as the chemical potentials are. The structures, the spins, the orbitals that decide which states count and the relaxation that follows a capture are VASP's. So are r²SCAN's own gap and band edges above, and the energy by which the perfect crystal traps a carrier, which therefore compares only roughly with the energies here.", "At a charge of +1, it has 1 C at 1.22 Å, where N had 1 C at 1.22 Å. At a charge of 0, with one unpaired electron and 71% of the atoms' spin on one C and one N, it has 1 C at 1.32 Å, where N had 1 C at 1.22 Å. At a charge of −1, it has 1 C at 1.47 Å and 3 Mg at 2.03 to 2.14 Å, where N had 1 C at 1.22 Å and 3 Mg at 2.20 Å.", "At a charge of 0 the defect can capture a hole from the valence-band top, which frees 3.10 eV. The atoms then move, by 2.2 amu^½ Å in mass-weighted distance, and give 2.40 eV to phonons, so the emission peaks at 0.70 eV. Of that relaxation, 0.38 eV is the correction for the cell's size, mostly for the ions' polarisation beyond it. The motion and its forces are only those within the cell. By the forces that set off that motion, the phonons' mean energy is 87 meV, and so the Huang–Rhys factor is 28. That makes the band 1.07 eV wide at half its height in the cold, and 1.11 eV at 300 K. The two states' parabolas cross 0.05 eV up, which is the classical barrier to capture without light. Any error in HSE06's gap passes into these energies. Stiff modes rule the phonons' mean energy, so the Huang–Rhys factor is a lower bound. By these energies so much of what the capture frees goes to phonons that it would hardly give light, so its peak and width are only for information. The hole is taken from its band's edge, though by this method it first traps itself in this crystal, by perhaps 0.22 eV, which would lower the zero-phonon line by as much. In our tests in GaN, this method's emission peaks were 0.15 to 0.9 eV too low.", "Only the nearest neighbours are listed, so longer bonds may be left out. HSE06 often makes so wide a gap too narrow, by a few tenths of an eV or, in the widest, by over 2 eV, so levels may lie further from one edge or both than is given, and one just inside the true gap may be missed. The edges' error also passes into the formation energies of charged states, and of those with a shallow or localised carrier.", "Another form of this crystal is 1 meV per atom lower, so this one may be unstable to a distortion that this supercell can't hold."]}, "run_times": {"this_property": ["Our DFT code, r²SCAN single point (8 atoms, 147 k-points): 5 s on 4 vCPUs (AMD EPYC).", "Our DFT code, HSE06 single point (8 atoms, 72 k-points): 5 s on 16 vCPUs (Intel Xeon).", "Our DFT code, r²SCAN single point with band energies (8 atoms, 243 k-points, bands at 4 k-points): 3 s on 4 vCPUs (AMD EPYC).", "Our DFT code, r²SCAN DFPT Γ-point phonons, permittivity and Born charges with their ground state (8 atoms, 147 k-points, further k-points of its own for the field's response): 25 s on 4 vCPUs (AMD EPYC).", "pydefect, finite-size charge corrections, 12 runs: 2 to 3 s each on 4 vCPUs (AMD EPYC), summing to 30 s.", "Our DFT code, r²SCAN single point, 4 runs (72 atoms, 1 k-point): from 18 s (charged cell) to 36 s (spin-polarised) on 4 vCPUs (Intel Xeon), summing to 96 s.", "Its runs, timed or not, include those on the perfect crystal, and any on an element, but not those behind its hull of competing phases."]}}